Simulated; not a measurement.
{"formula": "AgRhGeS4", "space_group": "Imma", "property": "refractive index and optical absorption", "method": {"name": "r²SCAN by independent particles, moved to HSE06's gap, without excitons, local fields, phonons or spin–orbit coupling", "program": "dft", "known_error": "In our tests on 54 crystals with direct gaps over 1.2 eV, it missed the refractive index measured below the gap by 3% on average, while Abbe numbers were about a quarter too high, and absorption near the edge was often only half the measured."}, "notes": ["The onsets share the error of HSE06's gap. In our tests on 13 compounds of Ru, Rh or Os without moments, to which it gave under 2.3 eV, HSE06's gap was always wider than the measured one, by 0.35 eV on average.", "The remaining notes are on the crystal's structure and ground state.", "r²SCAN puts Cu's and Ag's filled d levels too high, so such a compound's gap is typically 0.6 to 1.1 eV too narrow, and can close."], "caution": "Some of these results are doubtful; see the notes after them.", "structure": {"cell": {"a": 7.206, "b": 7.272, "c": 10.053}, "sites": [["Ag", "4e", 0, 0.25, 0.6177], ["Rh", "4a", 0, 0, 0], ["Ge", "4c", 0.25, 0.25, 0.25], ["S", "8h", 0, 0.0218, 0.2357], ["S", "8i", 0.2136, 0.25, 0.0132]], "relaxed_in": "r²SCAN", "starting_structure": "a guess, made by putting other elements into another crystal's structure, and relaxing or resizing it with learned potentials"}, "values": {"refractive_index_at_long_wavelengths": 3.24, "electronic_permittivity": 10.5, "refractive_index_at_589_nm": 4.01, "refractive_index_at_589_nm_by_polarisation": {"along a": 3.98, "along b": 4.12, "along c": 3.92}, "birefringence_at_long_wavelengths": 0.08, "birefringence_at_589_nm": 0.195, "abbe_number": null, "onset_of_direct_absorption_at_1_per_μm_eV": 1.7, "onset_above_band_gap_eV": 0.14, "onset_of_direct_absorption_at_10_per_μm_eV": 2.14, "direct_absorption_at_589_nm_per_μm": 9.3, "efficiency_of_an_ideal_solar_cell_0.5_μm_thick_by_direct_absorption_percent": 26.3}, "ground_state": {"method": "r²SCAN", "program": "dft", "energy_above_hull_meV_per_atom": 0, "magnetic_order": "none"}, "notes_on_the_results": {"notes": ["Every transition is moved up by 0.51 eV, which makes the least direct gap 1.56 eV, as in HSE06. That is also its band gap.", "The transition across r²SCAN's least direct gap, at Γ, is forbidden or nearly so: its Kane energy 2|p|²/m is under 0.01 eV. The first transition at that point whose mean Kane energy is 1 eV or more lies 0.37 eV higher.", "Some polarisation reaches 1 per μm at 1.64 eV, and at 1.84 eV all of them do, a spread of 0.20 eV. By axis, it is first reached at 1.71 eV along a, 1.84 eV along b and 1.64 eV along c.", "Up to 9 eV, the mean ε₂, smoothed, has peaks of 12 at 3.8 eV and 9.8 at 5.2 eV.", "Light of 589 nm lies above the direct gap, so the index there is the real part of a complex one, which we haven't tested and which can change fast with the wavelength. The mean index rises by 0.0432 from 656 to 486 nm, for an Abbe number of 69.7, which doesn't count, since the crystal absorbs at or near those wavelengths.", "Sunlight (AM1.5G) offers 26.9 mA/cm² above the band gap of 1.56 eV, of which a film 500 nm thick on a mirror, with no reflection at its front, absorbs 22.7. With only the radiative loss of a perfect absorber with that gap, a film's efficiency would be 26.3%."]}, "run_times": {"this_property": ["HSE06 single point with band energies (14 atoms, 4×4×4 k-mesh, bands at 1 k-point): 42 s on 16 vCPUs (AMD EPYC).", "r²SCAN single point with independent-particle optics, 2 runs (14 atoms, 4×4×4 k-mesh): 15 s (1 k-point for the optics, 30 empty bands) and 4.0 min (62 empty bands) on 4 vCPUs (AMD EPYC).", "Together these used 28 vCPU-minutes."]}}